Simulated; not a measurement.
{"formula": "PbBeGeO4", "space_group": "Cm", "property": "effective masses", "method": {"name": "r²SCAN without spin–orbit coupling or phonons, as the bare bands' conductivity masses, averaged over each edge's carriers at 300 K", "program": "The DFT code and BoltzTraP2 26.3.1", "known_error": "Without spin–orbit coupling, masses in compounds of Tl, Pb, Bi, Po or At can be far off, and in our tests on two lead chalcogenides were about four times the measured ones or more."}, "notes": ["A carrier's mass is the harmonic mean over directions.", "The distance to the next band is the least at one k-point, among the states within 0.1 eV of the edge.", "Spin–orbit coupling on its heavy atoms can change the masses markedly.", "Coordinates of k are in the reciprocal axes of the conventional cell.", "The remaining notes are on the crystal's structure and ground state.", "The gap in r²SCAN is typically 20 to 30% too narrow, by our tests.", "With spin–orbit coupling a gap in r²SCAN is usually too narrow, so it needn't be nearer the real one than the gap without."], "caution": "Some of these results are doubtful; see the notes after them.", "values": {"electron_mass_mₑ": 1.4, "electron_masses_by_direction_mₑ": {"along b": 0.87, "at 14° from c": 1.8, "at 14° from the normal to the bc plane": 2.4}, "electron_density_of_states_mass_mₑ": 2.8, "effective_density_of_conduction_states_at_300_K_per_cm3": 1.2e+20, "conduction_bottom_at": "near k = (0.66, 0, −0.4)", "distance_to_the_next_conduction_band_eV": 1.47, "hole_mass_mₑ": 1.8, "hole_masses_by_direction_mₑ": {"along b": 0.75, "at 9° from the normal to the ab plane": 4.3, "at 9° from a": 11}, "hole_density_of_states_mass_mₑ": 6.6, "effective_density_of_valence_states_at_300_K_per_cm3": 4.3e+20, "valence_top_at": "near k = (0, 0.57, 0)", "distance_to_the_next_valence_band_eV": 0.49}, "structure": {"cell": {"a": 8.621, "b": 5.358, "c": 4.897, "beta": 123.11}, "sites": [["Pb", "2a", 0, 0, 0], ["Be", "2a", 0.255, 0, 0.7236], ["Ge", "2a", 0.502, 0, 0.4703], ["O", "2a", 0.29, 0, 0.0844], ["O", "2a", 0.4576, 0, 0.7773], ["O", "4b", 0.1272, 0.2349, 0.4943]], "relaxed_in": "r²SCAN", "starting_structure": "a calculated one, made by putting other elements into a structure from the Materials Project or the Crystallography Open Database and relaxing it with the learned potential PET-OMat"}, "ground_state": {"method": "r²SCAN", "program": "dft", "energy_above_hull_meV_per_atom": 19, "magnetic_order": "none"}, "notes_on_the_results": {"notes": ["HSE06 puts the conduction bottom at zone-boundary point k = (0.5, 0.5, 0), so the electrons' masses may differ from these."]}, "run_times": {"this_property": ["r²SCAN single point with band energies, 6 runs (7 atoms, 105 k-points): from 5 s (bands at 1 k-point) to 36 s (bands at 320 k-points) on 4 vCPUs, summing to 1.8 min.", "BoltzTraP2, band interpolation and Boltzmann transport (7 atoms, 3 bands, 683 irreducible k-points): 12 s on 4 vCPUs (AMD EPYC).", "Together these used 7.8 vCPU-minutes."]}}